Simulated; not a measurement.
{"formula": "NiSb2F8", "space_group": "C2/c", "property": "infrared spectrum", "method": {"name": "r²SCAN+U (U = 2.4 eV on Ni), from the harmonic vibrations at Γ and the Born charges, with those charges from Berry phases, and with the electronic permittivity in HSE06", "program": "dft", "known_error": "In our tests of r²SCAN on 200 measured infrared and Raman lines of 41 crystals, half of the frequencies were within 1.6% and nine in ten within 7%, soft ones worst, but no intensity was compared with a measurement; none of those tests was on a magnet."}, "notes": ["In our tests HSE06's electronic permittivity was 5% below the measured one in MnO, and 7 to 25% below PBEsol+U's in four oxides.", "By symmetry, the optical modes are 16Ag + 17Bg, seen in Raman spectra alone; and 15Au + 15Bu, seen in infrared spectra alone.", "Only a few kinds of bond are examined in naming a mode's motion, so it may also stretch others.", "The lines are at their harmonic, transverse frequencies. Stability away from Γ wasn't calculated. Intensities are areas, averaged over directions and for a mole of the formula as it's written. A relative one has the largest as 100, and is null where symmetry forbids the line. Brackets give the direction of the field that is absorbed. Only the main shares of the kinetic energy are given.", "The values leave out spin–orbit coupling.", "The remaining notes are on the crystal's structure and ground state.", "In our tests on five chlorides and bromides, the gap in r²SCAN with a U was up to 1.5 eV too narrow. We have tested no fluoride, whose gap may be several eV too narrow.", "r²SCAN+U can choose the wrong magnetic order, or give one to a crystal that really has none."], "structure": {"cell": {"a": 11.448, "b": 8.098, "c": 9.569, "beta": 121.41}, "sites": [["Ni", "4e", 0, 0.1654, 0.25], ["Sb", "8f", 0.2243, 0.0486, 0.6448], ["F", "8f", 0.0856, 0.145, 0.1165], ["F", "8f", 0.1306, 0.3371, 0.3963], ["F", "8f", 0.1418, 0.0029, 0.9082], ["F", "8f", 0.1519, 0.3688, 0.7866]], "relaxed_in": "r²SCAN+U (U = 2.4 eV on Ni)", "starting_structure": "a calculated one from the Alexandria database"}, "values": {"infrared_active_lines": 30, "strongest_line_cm-1": 268, "its_intensity_km_per_mol": 501, "total_intensity_km_per_mol": 2905, "highest_polar_longitudinal_frequency_cm-1": 643, "lines": [{"frequency_cm-1": 30, "symmetry": "Ag", "relative_intensity": null, "raman_active": true, "kinetic_energy": "Sb 58%, F 39%"}, {"frequency_cm-1": 37, "symmetry": "Bg", "relative_intensity": null, "raman_active": true, "kinetic_energy": "Sb 56%, F 38%"}, {"frequency_cm-1": 45, "symmetry": "Au (∥ b)", "relative_intensity": 0, "raman_active": false, "kinetic_energy": "Sb 58%, F 38%"}, {"frequency_cm-1": 49, "symmetry": "Ag", "relative_intensity": null, "raman_active": true, "kinetic_energy": "Sb 59%, F 37%"}, {"frequency_cm-1": 54, "symmetry": "Bu (⊥ b)", "relative_intensity": 0, "raman_active": false, "kinetic_energy": "Sb 49%, F 47%"}, {"frequency_cm-1": 60, "symmetry": "Bg", "relative_intensity": null, "raman_active": true, "kinetic_energy": "Sb 64%, F 33%"}, {"frequency_cm-1": 69, "symmetry": "Bg", "relative_intensity": null, "raman_active": true, "kinetic_energy": "Sb 54%, F 42%"}, {"frequency_cm-1": 73, "symmetry": "Ag", "relative_intensity": null, "raman_active": true, "kinetic_energy": "Sb 60%, F 36%"}, {"frequency_cm-1": 81, "symmetry": "Au (∥ b)", "relative_intensity": 0, "raman_active": false, "kinetic_energy": "F 75%, Sb 19%"}, {"frequency_cm-1": 85, "symmetry": "Bu (⊥ b)", "relative_intensity": 6, "raman_active": false, "kinetic_energy": "F 76%, Sb 22%"}, {"frequency_cm-1": 91, "symmetry": "Bu (⊥ b)", "relative_intensity": 8, "raman_active": false, "kinetic_energy": "F 87%"}, {"frequency_cm-1": 94, "symmetry": "Au (∥ b)", "relative_intensity": 0, "raman_active": false, "kinetic_energy": "Sb 73%, F 25%"}, {"frequency_cm-1": 106, "symmetry": "Ag", "relative_intensity": null, "raman_active": true, "kinetic_energy": "F 71%"}, {"frequency_cm-1": 109, "symmetry": "Bg", "relative_intensity": null, "raman_active": true, "kinetic_energy": "F 90%"}, {"frequency_cm-1": 116, "symmetry": "Au (∥ b)", "relative_intensity": 7, "raman_active": false, "kinetic_energy": "F 87%"}, {"frequency_cm-1": 129, "symmetry": "Bg", "relative_intensity": null, "raman_active": true, "kinetic_energy": "F 61%, Ni 21%, Sb 18%"}, {"frequency_cm-1": 133, "symmetry": "Ag", "relative_intensity": null, "raman_active": true, "kinetic_energy": "F 69%, Sb 30%"}, {"frequency_cm-1": 141, "symmetry": "Bu (⊥ b)", "relative_intensity": 7, "raman_active": false, "kinetic_energy": "F 72%"}, {"frequency_cm-1": 144, "symmetry": "Ag", "relative_intensity": null, "raman_active": true, "kinetic_energy": "F 64%, Ni 24%"}, {"frequency_cm-1": 149, "symmetry": "Bu (⊥ b)", "relative_intensity": 0, "raman_active": false, "kinetic_energy": "F 62%, Sb 22%, Ni 16%"}, {"frequency_cm-1": 151, "symmetry": "Bg", "relative_intensity": null, "raman_active": true, "kinetic_energy": "F 57%, Sb 22%, Ni 21%"}, {"frequency_cm-1": 154, "symmetry": "Au (∥ b)", "relative_intensity": 2, "raman_active": false, "kinetic_energy": "F 63%, Sb 20%, Ni 17%"}, {"frequency_cm-1": 162, "symmetry": "Bg", "relative_intensity": null, "raman_active": true, "kinetic_energy": "F 52%, Ni 45%"}, {"frequency_cm-1": 194, "symmetry": "Ag", "relative_intensity": null, "raman_active": true, "kinetic_energy": "F 93%"}, {"frequency_cm-1": 195, "symmetry": "Au (∥ b)", "relative_intensity": 10, "raman_active": false, "kinetic_energy": "F 95%"}, {"frequency_cm-1": 202, "symmetry": "Bg", "relative_intensity": null, "raman_active": true, "kinetic_energy": "F 98%"}, {"frequency_cm-1": 203, "symmetry": "Bu (⊥ b)", "relative_intensity": 4, "raman_active": false, "kinetic_energy": "F 62%, Ni 28%"}, {"frequency_cm-1": 215, "symmetry": "Au (∥ b)", "relative_intensity": 17, "raman_active": false, "kinetic_energy": "F 72%, Ni 27%"}, {"frequency_cm-1": 224, "symmetry": "Ag", "relative_intensity": null, "raman_active": true, "kinetic_energy": "F 92%"}, {"frequency_cm-1": 231, "symmetry": "Bu (⊥ b)", "relative_intensity": 29, "raman_active": false, "kinetic_energy": "F 74%, Ni 24%"}, {"frequency_cm-1": 235, "symmetry": "Bg", "relative_intensity": null, "raman_active": true, "kinetic_energy": "F 75%, Ni 18%"}, {"frequency_cm-1": 237, "symmetry": "Bu (⊥ b)", "relative_intensity": 27, "raman_active": false, "kinetic_energy": "F 89%"}, {"frequency_cm-1": 240, "symmetry": "Au (∥ b)", "relative_intensity": 8, "raman_active": false, "kinetic_energy": "F 98%"}, {"frequency_cm-1": 259, "symmetry": "Bg", "relative_intensity": null, "raman_active": true, "kinetic_energy": "F 94%"}, {"frequency_cm-1": 263, "symmetry": "Au (∥ b)", "relative_intensity": 63, "raman_active": false, "kinetic_energy": "F 77%, Sb 23%", "motion": "stretches Sb–F"}, {"frequency_cm-1": 268, "symmetry": "Bu (⊥ b)", "relative_intensity": 100, "raman_active": false, "kinetic_energy": "F 64%, Sb 28%", "motion": "stretches Sb–F"}, {"frequency_cm-1": 271, "symmetry": "Ag", "relative_intensity": null, "raman_active": true, "kinetic_energy": "F 92%"}, {"frequency_cm-1": 279, "symmetry": "Ag", "relative_intensity": null, "raman_active": true, "kinetic_energy": "F 84%"}, {"frequency_cm-1": 296, "symmetry": "Bg", "relative_intensity": null, "raman_active": true, "kinetic_energy": "F 82%"}, {"frequency_cm-1": 304, "symmetry": "Bg", "relative_intensity": null, "raman_active": true, "kinetic_energy": "F 73%, Sb 17%", "motion": "stretches Sb–F"}, {"frequency_cm-1": 312, "symmetry": "Ag", "relative_intensity": null, "raman_active": true, "kinetic_energy": "F 84%", "motion": "stretches Ni–F"}, {"frequency_cm-1": 316, "symmetry": "Au (∥ b)", "relative_intensity": 2, "raman_active": false, "kinetic_energy": "F 99%"}, {"frequency_cm-1": 320, "symmetry": "Bu (⊥ b)", "relative_intensity": 2, "raman_active": false, "kinetic_energy": "F 86%", "motion": "stretches Ni–F"}, {"frequency_cm-1": 333, "symmetry": "Ag", "relative_intensity": null, "raman_active": true, "kinetic_energy": "F 86%"}, {"frequency_cm-1": 347, "symmetry": "Au (∥ b)", "relative_intensity": 0, "raman_active": false, "kinetic_energy": "F 87%", "motion": "stretches Ni–F"}, {"frequency_cm-1": 355, "symmetry": "Bu (⊥ b)", "relative_intensity": 22, "raman_active": false, "kinetic_energy": "F 72%, Ni 27%"}, {"frequency_cm-1": 360, "symmetry": "Bg", "relative_intensity": null, "raman_active": true, "kinetic_energy": "F 83%"}, {"frequency_cm-1": 380, "symmetry": "Ag", "relative_intensity": null, "raman_active": true, "kinetic_energy": "F 81%, Ni 17%", "motion": "stretches Ni–F"}, {"frequency_cm-1": 381, "symmetry": "Au (∥ b)", "relative_intensity": 31, "raman_active": false, "kinetic_energy": "F 80%, Ni 18%", "motion": "stretches Ni–F"}, {"frequency_cm-1": 397, "symmetry": "Bg", "relative_intensity": null, "raman_active": true, "kinetic_energy": "F 72%, Ni 27%", "motion": "stretches Ni–F"}, {"frequency_cm-1": 405, "symmetry": "Bu (⊥ b)", "relative_intensity": 46, "raman_active": false, "kinetic_energy": "F 84%, Ni 15%", "motion": "stretches Ni–F"}, {"frequency_cm-1": 423, "symmetry": "Bu (⊥ b)", "relative_intensity": 52, "raman_active": false, "kinetic_energy": "F 82%", "motion": "stretches Ni–F and Sb–F"}, {"frequency_cm-1": 433, "symmetry": "Bg", "relative_intensity": null, "raman_active": true, "kinetic_energy": "F 76%, Ni 21%", "motion": "stretches Ni–F"}, {"frequency_cm-1": 433, "symmetry": "Ag", "relative_intensity": null, "raman_active": true, "kinetic_energy": "F 95%", "motion": "stretches Sb–F"}, {"frequency_cm-1": 471, "symmetry": "Bu (⊥ b)", "relative_intensity": 69, "raman_active": false, "kinetic_energy": "F 88%", "motion": "stretches Sb–F"}, {"frequency_cm-1": 476, "symmetry": "Au (∥ b)", "relative_intensity": 6, "raman_active": false, "kinetic_energy": "F 98%", "motion": "stretches Sb–F and Ni–F"}, {"frequency_cm-1": 489, "symmetry": "Bg", "relative_intensity": null, "raman_active": true, "kinetic_energy": "F 87%", "motion": "stretches Sb–F"}, {"frequency_cm-1": 508, "symmetry": "Ag", "relative_intensity": null, "raman_active": true, "kinetic_energy": "F 92%", "motion": "stretches Sb–F"}, {"frequency_cm-1": 528, "symmetry": "Au (∥ b)", "relative_intensity": 0, "raman_active": false, "kinetic_energy": "F 87%", "motion": "stretches Sb–F"}, {"frequency_cm-1": 615, "symmetry": "Au (∥ b)", "relative_intensity": 42, "raman_active": false, "kinetic_energy": "F 87%", "motion": "stretches Sb–F"}, {"frequency_cm-1": 617, "symmetry": "Ag", "relative_intensity": null, "raman_active": true, "kinetic_energy": "F 86%", "motion": "stretches Sb–F"}, {"frequency_cm-1": 630, "symmetry": "Bu (⊥ b)", "relative_intensity": 18, "raman_active": false, "kinetic_energy": "F 86%", "motion": "stretches Sb–F"}, {"frequency_cm-1": 634, "symmetry": "Bg", "relative_intensity": null, "raman_active": true, "kinetic_energy": "F 86%", "motion": "stretches Sb–F"}]}, "ground_state": {"method": "r²SCAN+U", "program": "dft", "energy_above_hull_meV_per_atom": 62, "magnetic_order": "antiferromagnetic"}, "notes_on_the_results": {"notes": ["The Born charges, as means over directions and each element's atoms, are 2.18 for Ni, 3.34 for Sb and −1.11 for F. A line's dipole needn't follow from the mean Born charges, since their principal values run from 2.61 to 4.50 for Sb and from −2.29 to −0.37 for F."]}, "run_times": {"this_property": ["r²SCAN+U finite-difference Γ-point phonons with their ground state (22 atoms, 36 k-points, spin-polarised): 12 min on 16 vCPUs (AMD EPYC).", "r²SCAN+U single point with Berry-phase polarisation, 34 runs (22 atoms, 4×4×4 k-mesh, spin-polarised): 20 to 47 s each on 16 vCPUs, summing to 19 min.", "HSE06 single point (22 atoms, 9 k-points, spin-polarised): 35 s on 16 vCPUs (AMD EPYC).", "HSE06 DFPT permittivity and Born charges with their ground state (22 atoms, 9 k-points, further k-points of its own for the field's response, spin-polarised): 2.5 min on 32 vCPUs (AMD EPYC).", "Together these used 9.8 vCPU-hours."]}}